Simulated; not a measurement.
{"formula": "BiFeO4", "space_group": "I4_1md", "property": "relaxed structure and formation energy", "method": {"name": "r²SCAN+U (U = 2.5 eV on Fe)", "program": "dft", "known_error": "On oxides and halides with a U in our tests, it missed measured formation enthalpies by 0.03 eV per atom and volumes by 1% on average. Its competing phases and elements may have used any of our builds. Put on one zero, their energies agreed within 0.13 meV per atom in nine of ten, but about one magnetic run in fifty ended in another state."}, "notes": ["A learned potential took the relaxation's first steps, and DFT finished it. No distortion of lower symmetry was looked for, except any that an order of spins or orbitals brings, so the crystal may be unstable against one.", "The values with spin–orbit coupling rest on a further run, with no atom moved and the spins started along c. All the others leave it out. In our tests on four compounds of Pb, formation energies lay 0.12 eV per atom below measured enthalpies on average without the coupling, and 0.03 below with it.", "The hull is built from a list of measured and predicted phases of these elements, in the same method. Most of those were relaxed by a learned potential and then loosely by DFT, which in a few left the potential's cell as it was.", "The energies of the metals with a U, and of O₂, F₂ and Cl₂, each have a shift that is fitted to measured formation enthalpies.", "A label such as O1 counts that element's sites, in the structure's order.", "The formation energy is relative to rhombohedral Bi, Fe's fitted energy and O₂'s fitted energy.", "In our tests on oxides, the gap in r²SCAN with a U missed measured ones by 0.5 eV on average, and was about as often too wide as too narrow.", "r²SCAN+U can choose the wrong magnetic order, or give one to a crystal that really has none."], "caution": "Some of these results are doubtful; see the notes after them.", "values": {"formation_energy_eV_per_atom": -1.265, "energy_above_hull_meV_per_atom": 43, "band_gap_eV": 0.21, "gap_is_direct": false, "least_direct_gap_eV": 0.26, "density_g_per_cm3": 7.49, "volume_Å3_per_atom": 12.14, "magnetic_order": "antiferromagnetic", "kind_of_order_is_decided_in_this_method": true, "net_moment_μB_per_formula_unit": 0.0, "formation_energy_with_spin_orbit_eV_per_atom": -1.187, "band_gap_with_spin_orbit_eV": 0.23, "dimensions_of_bonding": 3, "is_polar": true, "nearest_neighbours_Å": {"Fe–O": 2.0, "Bi–O": 2.09}, "neighbours": {"Bi": "6 O (2 at 2.09, 2 at 2.10 and 2 at 2.11 Å) [BiO₆ octahedron, angles 74 to 103°]", "Fe": "6 O (2 at 2.00, 2 at 2.04 and 2 at 2.05 Å) [FeO₆ octahedron, angles 77 to 100°]", "O1": "2 Fe at 2.00 and 2.04 Å and 1 Bi at 2.09 Å", "O2": "1 Fe at 2.05 Å and 2 Bi at 2.10 and 2.11 Å"}, "shortest_distances_of_other_pairs_Å": {"Bi–Fe": 3.09, "Bi–Bi": 3.74, "Fe–Fe": 3.74}, "lowest_mixture_of_other_formulas": [{"formula": "BiO2", "space_group": "C2/c", "share_of_atoms": 0.5, "formation_energy_eV_per_atom": -1.199, "structure_is_from": "the Materials Project"}, {"formula": "Fe2O3", "space_group": "R-3c", "share_of_atoms": 0.417, "formation_energy_eV_per_atom": -1.703, "structure_is_from": "the Materials Project"}, {"formula": "O2", "share_of_atoms": 0.083}], "energy_above_that_mixture_meV_per_atom": 43}, "structure": {"cell": {"a": 6.758, "c": 6.381}, "sites": [["Bi", "4a", 0, 0, 0], ["Fe", "4a", 0, 0, 0.4835], ["O", "8b", 0, 0.3015, 0.5004], ["O", "8b", 0, 0.3111, 0.9858]], "relaxed_in": "r²SCAN+U (U = 2.5 eV on Fe)", "before_relaxation": {"source": "a calculated one from the Open Quantum Materials Database", "space_group": "I4_1md", "cell": {"a": 6.72, "c": 6.422}, "sites": [["Bi", "4a", 0, 0, 0], ["Fe", "4a", 0, 0, 0.4847], ["O", "8b", 0, 0.3007, 0.5003], ["O", "8b", 0, 0.3125, 0.9824]]}}, "notes_on_the_results": {"notes": ["Through its 6 O, Bi shares edges with 2 Fe, and corners with 4 Bi (Bi–O–Bi 125°) and 4 Fe. Through its 6 O, Fe shares edges with 2 Bi, and corners with 4 Bi and 4 Fe (Fe–O–Fe 135°).", "Another structure of this formula, one built by analogy with a form of FeSbO₄, in space group Cmmm, lies 2 meV per atom below the crystal, which counts as a tie, and has nearly the same volume.", "Occupations of the d shells' natural orbitals, out of 1 for each spin, with U = 2.5 eV on Fe: Fe, majority 0.99 × 5 and minority 0.26, 0.25, 0.10 × 2, 0.05.", "The electrons with a U may settle in several states, and this is the lowest that a search found in this cell.", "The band gap is indirect, from the zone-boundary point k = (0.5, 0.5, 0) to Γ. The least direct gap lies at Γ. Here k is in the reciprocal axes of the conventional cell.", "Spin–orbit coupling changes the gap by at most a third, and on average narrows the direct gaps by under a third of the least one, so the bands are taken not to be inverted by it."]}, "run_times": {"relaxation_and_ground_state": ["The learned potential PET-OMat, first guess at the structure, which DFT may not use (12 atoms): 9 s on 4 vCPUs (AMD EPYC).", "r²SCAN+U single point, 10 runs (12 atoms): from 8 s (192 k-points, light settings) to 30 s (256 k-points, spin-polarised) on 4 vCPUs, summing to 2.4 min.", "r²SCAN+U single point, 5 runs (spin-polarised): from 12 s to 19 s (both of those: 24 atoms, 96 k-points, light settings) on 16 vCPUs (AMD EPYC), summing to 83 s.", "r²SCAN+U search for the lowest filling of the orbitals, 3 runs (12 atoms, 3×3×3 k-mesh, spin-polarised, light settings): 8 to 16 s each on 4 vCPUs (AMD EPYC), summing to 39 s.", "r²SCAN+U relaxation, 4 runs (12 atoms, spin-polarised): from 15 s (5×5×5 k-mesh, 7 steps) to 28 s (256 k-points, 7 steps) on 16 vCPUs, summing to 78 s.", "r²SCAN+U single point with band energies (12 atoms, 256 k-points, bands at 136 k-points, spin-polarised): 16 s on 16 vCPUs (AMD EPYC).", "r²SCAN+U single point with band energies, 2 runs (12 atoms, spin-polarised): 12 s (5×5×5 k-mesh, bands at 12 k-points) and 26 s (256 k-points, bands at 9 k-points) on 4 vCPUs (AMD EPYC).", "r²SCAN+U+SOC single point with band energies, 2 runs (12 atoms, 5×5×5 k-mesh): 42 s (bands at 12 k-points) and 1.8 min (with a search for the band edges over many further k-points) on 16 vCPUs (AMD EPYC).", "Together these used 1.7 vCPU-hours."]}}